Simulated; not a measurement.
{"formula": "RbScCr2O8", "space_group": "Pnma", "property": "relaxed structure and formation energy", "method": {"name": "r²SCAN", "program": "dft", "known_error": "On oxides and halides in our tests, it missed measured formation enthalpies by 0.07 eV per atom and volumes by 1% on average. Its competing phases and elements may have used any of our builds. Put on one zero, their energies agreed within 0.13 meV per atom in nine of ten, but about one magnetic run in fifty ended in another state."}, "notes": ["The hull is built from a list of measured and predicted phases of these elements, in the same method. Most of those were relaxed by a learned potential and then loosely by DFT, which in a few left the potential's cell as it was.", "In our tests the cohesive energies of 22 transition metals missed by 0.4 eV per atom on average, and a compound carries its elements' errors in proportion.", "A label such as Cr1 counts that element's sites, in the structure's order.", "In a chromate or an alkali metal's vanadate, the gap in r²SCAN can be too wide, as four were by 15 to 23% in our tests."], "values": {"formation_energy_eV_per_atom": -2.368, "energy_above_hull_meV_per_atom": 6, "cohesive_energy_eV_per_atom": 5.24, "band_gap_eV": 2.87, "gap_is_direct": false, "least_direct_gap_eV": 2.93, "density_g_per_cm3": 3.25, "volume_Å3_per_atom": 15.41, "magnetic_order": "none", "dimensions_of_bonding": 3, "is_polar": false, "nearest_neighbours_Å": {"Cr–O": 1.59, "Sc–O": 2.08, "Rb–O": 2.82}, "neighbours": {"Rb": "14 O at 2.82 to 3.60 Å [2 more O at 4.21 Å]", "Sc": "6 O (1 at 2.08, 4 at 2.09 and 1 at 2.10 Å) [ScO₆ octahedron, angles 87 to 94°]", "Cr1 and Cr2": "4 O at 1.59 to 1.67 Å [CrO₄ tetrahedron]", "O1": "1 Cr at 1.64 Å and 1 Sc at 2.10 Å (Cr–O–Sc 144°)", "O2": "1 Cr at 1.59 Å and 3 Rb (1 at 3.27 and 2 at 3.39 Å)", "O3": "1 Cr at 1.59 Å and 1 Rb at 2.82 Å", "O4": "1 Cr at 1.67 Å, 1 Sc at 2.08 Å (Cr–O–Sc 134°) and 2 Rb at 3.22 Å", "O5": "1 Cr at 1.65 Å, 1 Sc at 2.09 Å (Cr–O–Sc 167°) and 1 Rb at 3.54 Å", "O6": "1 Cr at 1.67 Å, 1 Sc at 2.09 Å (Cr–O–Sc 133°) and 2 Rb at 3.03 and 3.47 Å"}, "shortest_distances_of_other_pairs_Å": {"Sc–Cr": 3.45, "Rb–Cr": 3.66}, "lowest_mixture_of_other_formulas": [{"formula": "Sc2Cr3O12", "space_group": "R32", "share_of_atoms": 0.472, "formation_energy_eV_per_atom": -2.385, "structure_is_from": "our own calculations"}, {"formula": "Rb2Cr2O7", "space_group": "C2/c", "share_of_atoms": 0.458, "formation_energy_eV_per_atom": -2.033, "structure_is_from": "the Materials Project"}, {"formula": "Sc2O3", "space_group": "Ia-3", "share_of_atoms": 0.069, "formation_energy_eV_per_atom": -3.857, "structure_is_from": "the Materials Project"}], "energy_above_that_mixture_meV_per_atom": -42}, "structure": {"cell": {"a": 15.548, "b": 5.689, "c": 8.365}, "sites": [["Rb", "4c", 0.2109, 0.25, 0.0034], ["Sc", "4c", 0.4452, 0.25, 0.2342], ["Cr", "4c", 0.1216, 0.25, 0.537], ["Cr", "4c", 0.4163, 0.25, 0.6439], ["O", "4c", 0.0221, 0.25, 0.4721], ["O", "4c", 0.1873, 0.25, 0.3918], ["O", "4c", 0.3331, 0.25, 0.7543], ["O", "4c", 0.383, 0.25, 0.4547], ["O", "8d", 0.0266, 0.511, 0.1764], ["O", "8d", 0.1379, 0.0095, 0.6476]], "relaxed_in": "r²SCAN", "before_relaxation": {"source": "a calculated one from the Materials Cloud three-dimensional crystals database, as copied in the data set Massive Atomic Diversity", "space_group": "Pnma", "cell": {"a": 15.715, "b": 5.649, "c": 8.558}, "sites": [["Rb", "4c", 0.2224, 0.25, 0.005], ["Sc", "4c", 0.4497, 0.25, 0.238], ["Cr", "4c", 0.1197, 0.25, 0.5409], ["Cr", "4c", 0.4138, 0.25, 0.6377], ["O", "4c", 0.0238, 0.25, 0.4649], ["O", "4c", 0.19, 0.25, 0.4066], ["O", "4c", 0.3282, 0.25, 0.7386], ["O", "4c", 0.3859, 0.25, 0.4499], ["O", "8d", 0.0304, 0.5098, 0.1756], ["O", "8d", 0.1322, 0.0073, 0.6501]]}}, "notes_on_the_results": {"notes": ["DFT reaches this structure both by itself and after a learned potential has taken the relaxation's first steps. No distortion of lower symmetry was looked for, except any that an order of spins or orbitals brings, so the crystal may be unstable against one.", "Through its 6 O, Sc shares corners with 6 Cr. Through its 4 O, each Cr shares corners with 3 Sc. That count leaves out Rb.", "The formation energy is relative to bcc Rb, hcp Sc (ferromagnetic in r²SCAN, unlike the real metal; the moments lower that metal by about 40 meV per Sc atom), antiferromagnetic bcc Cr and O₂ molecules.", "The crystal lies 6 meV per atom above another structure of this formula, one from Alexandria in space group P-3. That structure has a formation energy of −2.373 eV per atom and 17.0 Å³ per atom, and is listed with 12 atoms in its primitive cell. On its own mesh of k-points, that structure's gap is 2.6 eV in r²SCAN.", "No moments survive from a start with parallel spins.", "The band gap is indirect, from the zone-boundary point k = (0, 0, 0.5) to a point near k = (0, 0.22, 0.5). At their nearest, the two edges' k-points lie 0.24 Å⁻¹ apart. The least direct gap lies at a point near k = (0, 0.13, 0.5). Here k is in the reciprocal axes of the conventional cell."]}, "run_times": {"relaxation_and_ground_state": ["The learned potential PET-OMat, first guess at the structure, which DFT may not use (48 atoms): 16 s on 4 vCPUs (AMD EPYC).", "r²SCAN single point, 2 runs (48 atoms, 12 k-points, spin-polarised): 26 to 33 s each on 4 vCPUs.", "r²SCAN single point (48 atoms, 60 k-points): 18 s on 16 vCPUs (AMD EPYC).", "r²SCAN relaxation, 2 runs (48 atoms): 45 s (8 k-points, 6 steps) and 75 s (12 k-points, 9 steps) on 4 vCPUs (Intel Xeon).", "r²SCAN single point with band energies (48 atoms, 12 k-points, bands at 38 k-points): 3 s on one H100 GPU.", "r²SCAN single point with band energies, 2 runs (48 atoms, 12 k-points): 15 s (bands at 15 k-points) and 18 s (bands at 26 k-points) on 16 vCPUs (AMD EPYC).", "Together these used 27 vCPU-minutes and 3 s of an H100."]}}